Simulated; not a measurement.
{"material": "amorphous Ti₃₉Ga₃₁Nb₂₀Al₁₀ oxide", "family": "optical oxide films and glasses", "design": {"base": "Ti", "second": "Al", "second_percent": 10, "third": "Nb", "third_percent": 20, "fourth": "Ga", "fourth_percent": 31}, "nominal_atomic_percent": {"Al": 3.45, "Ga": 10.71, "Nb": 6.91, "O": 65.46, "Ti": 13.47}, "method": "One cell of this glass, which learned potentials quenched from the melt and DFT then relaxed. One cell's values scatter about the glass's. Springs kept the hot anions from pairing. So fast a quench leaves more disorder than a real glass has, and the composition may really crystallise or unmix. VASP then calculated the cells in r²SCAN+rVV10 at one k-point, without spin. A cell counts as relaxed if no force is over 0.15 eV/Å. A learned potential proposes how the ions follow a strain or a field, and directions in which it slides are pinned. That can leave one cell's modulus a fifth too high. The moduli are Voigt's averages, an upper bound. Neighbours are counted within 1.32 times the cation's usual distance to its three nearest anions, and their means are over the cations. The mean bond length averages each kind of bond's median. The formation energy is from the elements' crystals and molecules, whose runs had their own cutoff and k-meshes, with no correction. The electrons' responses are plain r²SCAN's. The spectrum is of independent electrons on a finer mesh, with the empty bands raised by HSE06's shift. Tauc's line is fitted where α is 30,000 to 200,000 per cm, and no gap is given where it ends well below the cells' lowest transitions. The index is at 633 nm, from ε∞ in a finite field, with that spectrum's dispersion.", "check_against_measurements": {"summary": "Against measurements on dense films and bulk glasses of oxides and oxynitrides, this method's mean error, and its root-mean-square error in a change, were: density 1% low and 5% (45 cases); Young's modulus 18% low and 21% (29 cases); index 1% high and 3% (34 cases); dielectric constant κ 3% low and 37% (76 cases); Tauc gap 13% low and 23% (31 cases, and 1 with no value). Over amorphous materials of all sorts, they were 1% high and 2% for 50 bond lengths, and 1% high and 13% for 53 coordination numbers. No formation energy or thermal conductivity was compared.", "properties": {"density": {"bar": "met", "least_change_taken_as_resolved": "12%"}, "Young's modulus": {"bar": "missed, with an error in a change of 21% (23% among films), against a bar of 11% and 64% for predicting no change", "least_change_taken_as_resolved": "26%"}, "refractive index": {"bar": "missed, with an error in a change of 4.1% among films, against a bar of 3.5% and 19% for predicting no change", "least_change_taken_as_resolved": "7%"}, "dielectric constant κ": {"bar": "missed, with an error in a change of 37% (45% among films), against a bar of 15% and 90% for predicting no change", "least_change_taken_as_resolved": "57%"}, "Tauc gap": {"bar": "missed, with an error in a change of 23%, against a bar of 9% and 39% for predicting no change", "least_change_taken_as_resolved": "26%"}, "mean bond length": {"bar": "missed, with an error in a change of 2.7% among films, against a bar of 2% and 22% for predicting no change", "least_change_taken_as_resolved": "4%"}, "mean coordination number": {"bar": "missed, with an error in a change of 13% (15% among films), against a bar of 10% and 69% for predicting no change", "least_change_taken_as_resolved": "17%"}}}, "atoms_in_the_cell": {"Al": 3, "Ga": 12, "Nb": 7, "O": 68, "Ti": 14}, "density_g_per_cm3": 4.307, "youngs_modulus_gpa": 102.71, "mean_coordination": 5.222, "mean_bond_length_angstrom": 1.925, "formation_energy_ev_per_atom": -2.787, "bulk_modulus_gpa": 74.081, "shear_modulus_gpa": 40.471, "failures": [], "structure_from_the_learned_potential": {"cubic_cell_side_angstrom": 10.938, "positions_angstrom": {"Al": [[5.119, 1.382, 8.905], [8.008, 7.315, 10.803], [6.805, 2.61, 2.815]], "Ga": [[0.128, 8.902, 10.366], [8.723, 4.159, 10.661], [5.184, 0.324, 2.751], [10.023, 8.005, 2.294], [0.778, 10.928, 5.232], [10.822, 1.096, 0.04], [0.167, 6.382, 4.583], [2.257, 2.05, 7.472], [6.607, 6.703, 7.352], [4.935, 7.524, 10.059], [6.695, 8.163, 2.321], [5.916, 5.399, 4.369]], "Nb": [[8.793, 9.02, 5.041], [4.187, 4.605, 8.996], [2.129, 10.281, 1.734], [1.886, 7.441, 7.443], [8.601, 4.111, 5.289], [2.509, 6.639, 1.403], [6.023, 4.962, 1.328]], "O": [[9.265, 10.063, 3.25], [9.072, 0.923, 0.676], [1.306, 3.691, 3.004], [4.228, 4.936, 4.872], [8.381, 8.121, 1.5], [4.924, 10.699, 5.661], [1.113, 5.358, 0.794], [10.158, 4.599, 9.364], [4.937, 3.006, 9.545], [7.764, 6.948, 8.828], [10.226, 8.04, 4.165], [5.678, 9.544, 3.024], [7.869, 5.631, 0.367], [1.063, 3.504, 8.075], [7.389, 3.357, 1.105], [8.744, 7.857, 6.488], [5.314, 3.634, 2.327], [6.309, 0.639, 9.967], [9.738, 5.616, 5.725], [2.999, 8.931, 7.32], [7.775, 2.396, 5.857], [10.238, 6.134, 2.69], [3.893, 5.708, 1.887], [10.194, 10.197, 5.999], [8.612, 4.168, 7.428], [1.157, 0.536, 7.041], [3.441, 0.484, 2.296], [1.096, 2.295, 10.391], [1.773, 9.956, 4.05], [10.332, 3.148, 6.096], [10.197, 3.572, 0.735], [9.226, 1.22, 8.007], [1.339, 7.693, 5.677], [9.692, 7.667, 10.19], [2.586, 4.661, 9.811], [6.318, 1.191, 1.622], [3.229, 7.255, 10.736], [6.9, 5.512, 5.954], [2.45, 10.227, 10.878], [2.917, 5.884, 7.368], [1.428, 8.516, 9.091], [0.078, 1.304, 4.134], [5.165, 6.324, 8.536], [6.001, 8.269, 6.688], [6.218, 6.344, 2.744], [1.713, 6.74, 3.372], [3.717, 3.466, 7.408], [9.895, 3.845, 3.784], [0.489, 8.629, 1.234], [6.299, 7.811, 0.3], [4.557, 9.241, 9.397], [1.177, 4.944, 5.466], [0.045, 10.693, 9.735], [8.362, 1.766, 3.183], [7.866, 2.846, 9.645], [4.174, 7.986, 4.722], [5.786, 1.601, 4.035], [2.961, 8.551, 2.231], [0.081, 6.532, 7.819], [7.238, 4.106, 3.881], [6.179, 1.605, 7.494], [2.222, 2.623, 5.606], [3.457, 0.81, 8.488], [9.58, 9.307, 8.295], [5.165, 5.234, 10.681], [7.431, 10.438, 5.456], [7.292, 8.146, 4.249], [0.517, 0.458, 1.676]], "Ti": [[10.392, 10.842, 7.85], [3.025, 9.883, 8.986], [9.672, 0.749, 2.727], [7.335, 1.544, 0.15], [6.325, 0.93, 5.666], [2.539, 8.232, 4.123], [7.933, 2.45, 7.787], [9.423, 7.535, 8.223], [5.665, 9.068, 5.169], [2.944, 4.454, 5.945], [10.854, 4.51, 2.172], [10.588, 4.533, 7.387], [0.632, 3.057, 4.59], [0.827, 4.021, 10.167]]}}, "structure_relaxed_by_dft": {"cubic_cell_side_angstrom": 10.864, "positions_angstrom": {"Al": [[5.121, 1.371, 8.86], [7.967, 7.29, 10.741], [6.721, 2.632, 2.776]], "Ga": [[0.165, 8.947, 10.363], [8.692, 4.096, 10.608], [5.092, 0.382, 2.794], [9.945, 7.901, 2.304], [0.808, 10.78, 5.247], [10.68, 1.265, 0.135], [0.185, 6.305, 4.514], [2.258, 2.016, 7.43], [6.684, 6.741, 7.276], [4.887, 7.469, 9.957], [6.625, 8.156, 2.302], [5.858, 5.425, 4.329]], "Nb": [[8.723, 8.934, 5.082], [4.227, 4.594, 8.859], [2.069, 10.227, 1.748], [1.894, 7.381, 7.381], [8.518, 4.104, 5.223], [2.442, 6.636, 1.286], [5.996, 4.989, 1.272]], "O": [[9.155, 9.965, 3.308], [8.942, 0.851, 0.771], [1.3, 3.562, 2.934], [4.181, 4.891, 4.803], [8.323, 8.104, 1.501], [4.85, 10.654, 5.566], [1.069, 5.284, 0.744], [10.113, 4.549, 9.328], [5.05, 3.025, 9.442], [7.747, 6.921, 8.853], [10.137, 7.949, 4.171], [5.621, 9.528, 3.045], [7.881, 5.601, 0.406], [1.078, 3.492, 8.003], [7.338, 3.34, 1.072], [8.596, 7.72, 6.52], [5.25, 3.665, 2.245], [6.27, 0.571, 9.914], [9.681, 5.577, 5.68], [3.092, 8.79, 7.331], [7.677, 2.436, 5.8], [10.185, 6.036, 2.665], [3.861, 5.748, 1.735], [10.211, 9.956, 6.042], [8.529, 4.167, 7.394], [1.197, 0.469, 7.046], [3.373, 0.528, 2.24], [1.214, 2.235, 10.303], [1.775, 9.849, 3.987], [10.237, 3.127, 6.061], [10.167, 3.33, 0.712], [9.258, 1.239, 7.838], [1.4, 7.609, 5.613], [9.676, 7.664, 10.172], [2.66, 4.597, 9.75], [6.211, 1.212, 1.623], [3.08, 7.244, 10.485], [6.866, 5.482, 5.899], [2.304, 10.105, 10.788], [2.897, 5.778, 7.312], [1.218, 8.666, 8.83], [0.025, 1.23, 4.199], [5.156, 6.331, 8.384], [5.981, 8.311, 6.693], [6.139, 6.346, 2.711], [1.726, 6.671, 3.289], [3.732, 3.388, 7.331], [9.82, 3.768, 3.723], [0.527, 8.53, 1.283], [6.241, 7.749, 0.317], [4.534, 9.249, 9.418], [1.172, 4.864, 5.359], [10.776, 10.723, 9.769], [8.233, 1.736, 3.219], [7.901, 2.748, 9.58], [4.204, 7.84, 4.675], [5.684, 1.693, 4.03], [2.993, 8.499, 2.165], [0.091, 6.489, 7.773], [7.181, 4.138, 3.793], [6.186, 1.528, 7.454], [2.191, 2.554, 5.558], [3.462, 0.815, 8.464], [9.269, 9.336, 8.299], [5.162, 5.297, 10.528], [7.409, 10.399, 5.437], [7.221, 8.08, 4.248], [0.47, 0.475, 1.719]], "Ti": [[10.343, 10.712, 7.89], [3.003, 9.845, 8.932], [9.548, 0.722, 2.774], [7.262, 1.501, 0.172], [6.275, 0.945, 5.622], [2.583, 8.128, 4.034], [7.913, 2.412, 7.73], [9.394, 7.551, 8.248], [5.611, 9.017, 5.141], [2.921, 4.392, 5.89], [10.804, 4.392, 2.12], [10.476, 4.516, 7.348], [0.606, 2.991, 4.563], [0.918, 3.948, 10.033]]}}, "run_times": ["melt and quench on the learned potential PET-MAD-S 1.6 (with VASP's single points, to correct its pressure), 6 runs (96 to 104 atoms): 5,961 to 7,660 s each on 4 vCPUs (AMD EPYC).", "r²SCAN+rVV10 relaxation in VASP, 6 runs (96 to 104 atoms): 1,222 to 16,218 s each on 16 vCPUs (AMD EPYC).", "r²SCAN response to a field in VASP, 4 runs (96 to 104 atoms): 1,176 to 3,071 s each on 16 vCPUs (AMD EPYC).", "r²SCAN+rVV10 force constants in VASP, 4 runs (96 to 104 atoms): 815 to 3,652 s each on 16 vCPUs (AMD EPYC).", "r²SCAN+rVV10 elastic constants in VASP, with no result: 7,175 s on 16 vCPUs (AMD EPYC).", "HSE06 levels in VASP, 4 runs (96 to 104 atoms): 238 to 399 s each on 16 vCPUs (AMD EPYC).", "r²SCAN optical spectrum in VASP, 4 runs (96 to 104 atoms): 544 to 1,121 s each on 16 vCPUs (AMD EPYC, Intel Xeon).", "r²SCAN+rVV10 elastic constants in VASP, 5 runs (96 to 104 atoms): 1,735 to 3,147 s each on 16 vCPUs (AMD EPYC)."]}